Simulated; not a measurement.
{"formula": "Mg2IrAu", "space_group": "I4/mmm", "property": "electric field gradients and quadrupole couplings", "method": {"name": "r²SCAN", "program": "dft", "known_error": "These runs use's own PAW data, which differ from the ground state's."}, "notes": ["The gradients are for atoms at rest. Vzz is the tensor's principal value of largest size. A coupling is the size of eQVzz/h, for the isotope's tabulated quadrupole moment Q (Stone, IAEA, INDC(NDS)-0833, 2021).", "Spin–orbit coupling is left out, which can move the gradients at and beside Ir and Au. In our tests it moved some heavy elements' by next to nothing, and Bi's in Bi₂Se₃ by over half."], "caution": "Some of these results are doubtful; see the notes after them.", "structure": {"cell": {"a": 4.236, "c": 7.05}, "sites": [["Mg", "4d", 0, 0.5, 0.25], ["Ir", "2a", 0, 0, 0], ["Au", "2b", 0, 0, 0.5]], "relaxed_in": "r²SCAN", "starting_structure": "a calculated one from the Alexandria database"}, "values": {"sites": {"Mg": {"Vzz_1e21_V_per_m2": -0.54, "asymmetry": 0.0, "isotope": "25Mg", "quadrupole_coupling_size_MHz": 2.59, "highest_NQR_line_MHz": 0.776}, "Ir": {"Vzz_1e21_V_per_m2": 17.7, "asymmetry": 0.0, "isotope": "191Ir", "quadrupole_coupling_size_MHz": 348, "highest_NQR_line_MHz": 174}, "Au": {"Vzz_1e21_V_per_m2": 23.0, "asymmetry": 0.0, "Vzz_axis": "along c", "isotope": "197Au", "quadrupole_coupling_size_MHz": 304, "highest_NQR_line_MHz": 152}}}, "ground_state": {"method": "r²SCAN", "program": "dft", "energy_above_hull_meV_per_atom": 36, "magnetic_order": "none"}, "notes_on_the_results": {"notes": ["By Löwdin's projections in the DFT code, Au's d orbitals hold 9.76 electrons, and dxy + dx²−y² − (dxz + dyz)/2 − dz² is −0.04, with z along the axis of Vzz. These counts move charge from anions to cations, so they compare only between sites with like neighbours, and to about 0.03 electron. A positive imbalance makes Vzz more positive, but uneven p orbitals, which aren't counted, often outweigh it.", "The gradient at Au is less sure than the known error says. Those of linear gold(I) were 11 to 38% too small, and those of square-planar gold(III) up to 1.9 mm/s off, most of all where the measured one is near zero.", "The gradient at Ir is less sure than the known error says.", "At Mg and Ir, a coarser mesh of k-points may change the gradient by up to a quarter, or by 0.04 × 10²¹ V/m² where it is small.", "The remaining notes are on the crystal's structure and ground state.", "The crystal lies 36 meV per atom above another structure of this formula, one from Alexandria in space group P4/mmm."]}, "run_times": {"this_property": ["r²SCAN single point with electric field gradients (4 atoms, 16,000 k-points): 2.7 min on 4 vCPUs (Intel Xeon).", "r²SCAN single point with electric field gradients on a coarser k-mesh as a check (4 atoms, 19×19×19 k-mesh): 33 s on 4 vCPUs (Intel Xeon).", "r²SCAN single point (4 atoms, 3,456 k-points): 28 s on 4 vCPUs (Intel Xeon).", "Together these used 15 vCPU-minutes."]}}